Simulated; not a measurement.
{"formula": "Na5AlO4", "space_group": "Pmmn", "property": "electric field gradients and quadrupole couplings", "method": {"name": "r²SCAN", "program": "dft", "known_error": "In our tests on 74 crystals, 83 quadrupole couplings of various elements lay typically 10% from the measured ones, and within 25% four times in five, though small ones can be far off."}, "notes": ["The gradients are for atoms at rest. Vzz is the tensor's principal value of largest size. A coupling is the size of eQVzz/h, for the isotope's tabulated quadrupole moment Q (Stone, IAEA, INDC(NDS)-0833, 2021). A site's number counts its element's sites in the structure's order.", "The remaining notes are on the crystal's structure and ground state.", "The gap in r²SCAN is typically 20 to 30% too narrow, by our tests."], "caution": "The crystal's structure or ground state is in some doubt; see the notes after the results.", "values": {"sites": {"Na1": {"Vzz_1e21_V_per_m2": -0.85, "asymmetry": 0.51, "isotope": "23Na", "quadrupole_coupling_size_MHz": 2.15, "highest_NQR_line_MHz": 1.12}, "Na2": {"Vzz_1e21_V_per_m2": 2.09, "asymmetry": 0.5, "isotope": "23Na", "quadrupole_coupling_size_MHz": 5.26, "highest_NQR_line_MHz": 2.73}, "Al": {"Vzz_1e21_V_per_m2": 0.82, "asymmetry": 0.43, "Vzz_axis": "along c", "isotope": "27Al", "quadrupole_coupling_size_MHz": 2.92, "highest_NQR_line_MHz": 0.846}, "O1": {"Vzz_1e21_V_per_m2": 2.44, "asymmetry": 0.73, "isotope": "17O", "quadrupole_coupling_size_MHz": 1.51, "highest_NQR_line_MHz": 0.418}, "O2": {"Vzz_1e21_V_per_m2": 1.98, "asymmetry": 0.24, "isotope": "17O", "quadrupole_coupling_size_MHz": 1.22, "highest_NQR_line_MHz": 0.363}}}, "structure": {"origin_choice": 2, "cell": {"a": 7.01, "b": 7.218, "c": 5.36}, "sites": [["Na", "2a", 0.25, 0.25, 0.178], ["Na", "8g", 0.0127, 0.5582, 0.2595], ["Al", "2b", 0.25, 0.75, 0.7827], ["O", "4e", 0.25, 0.5409, 0.9663], ["O", "4f", 0.5349, 0.25, 0.3983]], "relaxed_in": "r²SCAN", "starting_structure": "a calculated one from the Open Quantum Materials Database"}, "ground_state": {"method": "r²SCAN", "program": "dft", "energy_above_hull_meV_per_atom": 7, "magnetic_order": "none"}, "notes_on_the_results": {"notes": ["By Löwdin's projections, Al's p orbital along the axis of Vzz holds 0.48 electrons, and the two across it 0.48 each on average. These counts move charge from anions to cations, so they compare only between sites with like neighbours, and to about 0.03 electron. In our tests an imbalance of under 0.2 electron followed the gradient poorly.", "The remaining notes are on the crystal's structure and ground state.", "The crystal lies 7 meV per atom above another structure of this formula, a measured one (COD 7117899) in space group Pbca."]}, "run_times": {"this_property": ["r²SCAN single point with electric field gradients (20 atoms, 160 k-points): 19 s on 4 vCPUs (Intel Xeon).", "r²SCAN single point (20 atoms, 160 k-points): 32 s on 4 vCPUs (Intel Xeon).", "Together these used 3.4 vCPU-minutes."]}}